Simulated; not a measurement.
{"formula": "Tl3HgSe2", "space_group": "C2/m", "property": "electric field gradients and quadrupole couplings", "method": {"name": "r²SCAN+rVV10", "program": "dft", "known_error": "These runs use's own PAW data, which differ from the ground state's."}, "notes": ["The gradients are for atoms at rest. Vzz is the tensor's principal value of largest size. A coupling is the size of eQVzz/h, for the isotope's tabulated quadrupole moment Q (Stone, IAEA, INDC(NDS)-0833, 2021). A site's number counts its element's sites in the structure's order.", "Spin–orbit coupling is left out, which can move the gradients at and beside Tl and Hg. In our tests it moved some heavy elements' by next to nothing, and Bi's in Bi₂Se₃ by over half."], "values": {"sites": {"Tl1": {"Vzz_1e21_V_per_m2": -6.91, "asymmetry": 0.24}, "Tl2": {"Vzz_1e21_V_per_m2": 5.81, "asymmetry": 0.64}, "Tl3": {"Vzz_1e21_V_per_m2": -4.79, "asymmetry": 0.19}, "Hg": {"Vzz_1e21_V_per_m2": -3.99, "asymmetry": 0.56, "Vzz_axis": "at 50° to its shortest bond (to Se)", "isotope": "201Hg", "quadrupole_coupling_size_MHz": 37.3, "highest_NQR_line_MHz": 19.6}, "Se1": {"Vzz_1e21_V_per_m2": 4.51, "asymmetry": 0.69}, "Se2": {"Vzz_1e21_V_per_m2": 3.32, "asymmetry": 0.07}}}, "structure": {"cell": {"a": 13.128, "b": 4.238, "c": 13.18, "beta": 110.83}, "sites": [["Tl", "4i", 0.1282, 0, 0.2285], ["Tl", "4i", 0.1371, 0, 0.5532], ["Tl", "4i", 0.3652, 0, 0.9676], ["Hg", "4i", 0.382, 0, 0.2837], ["Se", "4i", 0.1218, 0, 0.8698], ["Se", "4i", 0.377, 0, 0.6179]], "relaxed_in": "r²SCAN+rVV10", "starting_structure": "a calculated one from the Alexandria database"}, "ground_state": {"method": "r²SCAN+rVV10", "program": "dft", "energy_above_hull_meV_per_atom": 48, "magnetic_order": "none"}, "notes_on_the_results": {"notes": ["At Tl1, Tl2, Tl3, Se1 and Se2, a coarser mesh of k-points may change the gradient by up to a quarter, or by 0.04 × 10²¹ V/m² where it is small.", "We haven't compared a gradient at Tl1, Tl2, Tl3 and Hg with measurement, so the known error doesn't cover it."]}, "run_times": {"this_property": ["r²SCAN+rVV10 single point with electric field gradients (12 atoms, 540 k-points): 49 s on 16 vCPUs (Intel Xeon).", "r²SCAN+rVV10 single point with electric field gradients on a coarser k-mesh as a check (12 atoms, 288 k-points): 86 s on 4 vCPUs (Intel Xeon).", "Together these used 19 vCPU-minutes."]}}